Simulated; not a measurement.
{"formula": "HfS2", "space_group": "R-3m", "property": "point defect", "of": {"defect": "Sc on Hf's site"}, "method": {"name": "r²SCAN+rVV10 supercell at one k-point, searched from several starting structures in PBEsol, corrected for its size, and set against HSE06's band edges", "program": "VASP 6.6.1, with our DFT code for the band edges and the permittivity, and pydefect 0.10.1 for the correction", "known_error": "Twenty-four acceptors' levels were 0.26 eV from measured ones on average, and mostly too deep; formation energies were 0.5 eV off for Schottky and Frenkel pairs, nearly all in halides, and a like calculation of neutral oxygen vacancies was 0.8 eV off."}, "notes": ["Charges from +3 to −1 were calculated, in a supercell of 48 atoms whose images lie 9.6 Å apart. There, at one mean-value k-point, away from Γ, VASP relaxed twelve defect structures with PBEsol, and then, with r²SCAN+rVV10, the best at each charge that the defect held. A relaxation stops, often at its first step in the second functional, once it is predicted to gain under 4 meV more in the first or 8 meV in the second, and that gain is counted. One that runs out of steps may have up to 50 meV left. The size correction (after Kumagai and Oba) uses a static permittivity of 5 to 36 by axis.", "Where Sc has a partly filled d or f shell, its levels are less sure, since r²SCAN misplaces such a shell.", "Only the nearest neighbours are listed, so longer bonds may be left out.", "The remaining notes are on the crystal's structure and ground state.", "The gap in r²SCAN+rVV10 is typically 20 to 30% too narrow, by our tests."], "caution": "Some of these results are doubtful; see the notes after them.", "values": {"host_band_gap_eV": 1.82, "stable_charges": [0, -1], "further_charges_may_be_stable": true, "transition_levels": [{"charges": "0/-1", "above_valence_band_eV": null, "below_conduction_band_eV": null}], "formation_energy_with_fermi_level_at_valence_band_top_eV": {"0": null, "-1": 1.39}, "formation_energy_with_fermi_level_in_mid_gap_eV": 0.48, "growth_for_these_energies": {"favours_the_defect": "most", "chemical_potentials_from_elements_at_0_K_eV": {"Sc": -5.29, "Hf": -5.08}, "in_equilibrium_with": ["solid HfS₃ from the Materials Project", "solid Sc₂S₃ from the Materials Project"]}}, "structure": {"cell": {"a": 3.632, "c": 35.655}, "sites": [["Hf", "6c", 0, 0, 0.0824], ["S", "6c", 0, 0, 0.2106], ["S", "6c", 0, 0, 0.3755]], "relaxed_in": "r²SCAN+rVV10", "starting_structure": "a calculated one from the Alexandria database"}, "ground_state": {"method": "r²SCAN+rVV10", "program": "our DFT code", "energy_above_hull_meV_per_atom": 0, "magnetic_order": "none"}, "notes_on_the_results": {"notes": ["Aligned by the mean electrostatic potential, HSE06's valence-band top lies 0.31 eV below r²SCAN+rVV10's, and its conduction-band bottom 0.19 eV above r²SCAN+rVV10's, whose gap is 1.32 eV with the supercell's settings. These values leave out spin–orbit coupling, which hardly changes the ground state's gap. Unless it is said below, a deep level stays put while those edges move, so its depth changes by that edge's shift.", "The level (0/−1) isn't settled: at a charge of 0, the search for a trapped hole found only one that has at most a quarter of its orbital on any one atom, and whose depth this method can't give. It isn't known whether the defect can turn positive.", "At a charge of −1, it has 6 S at 2.58 Å, where Hf had 6 S at 2.54 Å.", "These further numbers aren't settled. A state at a charge of 0 isn't counted, since a carrier might trap itself more deeply. If it is counted, then by r²SCAN+rVV10's own states, at +1, 0 and −1, (0/−1) lies 0.16 eV inside the valence band. A carrier in a wide orbital is counted from its band edge there, and moves with it from r²SCAN to HSE06. The energy of a hole in a wide orbital depends on the cell. At its one k-point, the perfect crystal's highest filled level lies 0.34 eV below the valence-band top. At a charge of 0 the search for a trapped hole found one that is bound by 0.05 eV, but only 16% of it lies on its leading atom. The distortion that traps the hole costs 0.33 eV, so that its light would peak at 1.44 eV.", "These numbers aren't settled, and are only for information. With the Fermi level at the valence-band top, the formation energy came out at 1.36 eV or less at a charge of 0. A bound isn't a run's energy, but that of the next charge with a weakly bound carrier added.", "With the Fermi level at the valence-band top, the formation energy is 1.68 eV at a charge of +1. By these runs that charge is never stable, and in a larger cell the defect may not keep it.", "With the Fermi level less than 0.43 eV below the conduction-band bottom its energy is below zero, so it would form until it had pushed the Fermi level back."]}, "run_times": {"this_property": ["Our DFT code, r²SCAN single point, 2 runs (6 atoms): 6 s (100 k-points) and 9 s (338 k-points) on 4 vCPUs (AMD EPYC).", "Our DFT code, r²SCAN single point with band energies, 4 runs (6 atoms): from 6 s (100 k-points, bands at 39 k-points) to 9 s (100 k-points, bands at 61 k-points) on 4 vCPUs (AMD EPYC), summing to 29 s.", "Our DFT code, HSE06 single point with band energies, 2 runs (6 atoms, 128 k-points): 23 s (bands at 1 k-point) and 40 s (bands at 2 k-points) on 16 vCPUs (AMD EPYC).", "Our DFT code, r²SCAN DFPT Γ-point phonons, permittivity and Born charges with their ground state (6 atoms, 128 k-points, further k-points of its own for the field's response): 25 s on 16 vCPUs (AMD EPYC).", "pydefect, finite-size charge corrections, 18 runs: 3 to 4 s each on 4 vCPUs (AMD EPYC), summing to 55 s.", "Its runs, timed or not, include those on the perfect crystal, and any on an element, but not those behind its hull of competing phases."]}}